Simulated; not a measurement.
{"formula": "Mg3HfZr12", "space_group": "P4/mmm", "property": "electric field gradients and quadrupole couplings", "method": {"name": "r²SCAN", "program": "dft", "known_error": "In our tests on 74 crystals, 83 quadrupole couplings of various elements lay typically 10% from the measured ones, and within 25% four times in five, though small ones can be far off."}, "notes": ["The gradients are for atoms at rest. Vzz is the tensor's principal value of largest size. A coupling is the size of eQVzz/h, for the isotope's tabulated quadrupole moment Q (Stone, IAEA, INDC(NDS)-0833, 2021). A site's number counts its element's sites in the structure's order.", "Spin–orbit coupling is left out, which can move the gradients at and beside Hf. In our tests it moved some heavy elements' by next to nothing, and Bi's in Bi₂Se₃ by over half."], "values": {"sites": {"Mg1": {"Vzz_1e21_V_per_m2": -0.14, "asymmetry": 0.0, "Vzz_axis": "along c", "isotope": "25Mg", "quadrupole_coupling_size_MHz": 0.666, "highest_NQR_line_MHz": 0.2}, "Mg2": {"Vzz_1e21_V_per_m2": 0.27, "asymmetry": 0.0, "Vzz_axis": "along c", "isotope": "25Mg", "quadrupole_coupling_size_MHz": 1.32, "highest_NQR_line_MHz": 0.396}, "Hf": {"Vzz_1e21_V_per_m2": -7.5, "asymmetry": 0.0, "isotope": "177Hf", "quadrupole_coupling_size_MHz": 611, "highest_NQR_line_MHz": 131}, "Zr1": {"Vzz_1e21_V_per_m2": 2.07, "asymmetry": 0.0, "isotope": "91Zr", "quadrupole_coupling_size_MHz": 8.81, "highest_NQR_line_MHz": 2.64}, "Zr2": {"Vzz_1e21_V_per_m2": 1.91, "asymmetry": 0.0, "isotope": "91Zr", "quadrupole_coupling_size_MHz": 8.13, "highest_NQR_line_MHz": 2.44}, "Zr3": {"Vzz_1e21_V_per_m2": 1.91, "asymmetry": 0.0, "isotope": "91Zr", "quadrupole_coupling_size_MHz": 8.13, "highest_NQR_line_MHz": 2.44}, "Zr4": {"Vzz_1e21_V_per_m2": 2.07, "asymmetry": 0.46, "isotope": "91Zr", "quadrupole_coupling_size_MHz": 8.81, "highest_NQR_line_MHz": 2.54}, "Zr5": {"Vzz_1e21_V_per_m2": 1.66, "asymmetry": 0.23, "isotope": "91Zr", "quadrupole_coupling_size_MHz": 7.06, "highest_NQR_line_MHz": 2.1}}}, "structure": {"cell": {"a": 4.501, "c": 17.924}, "sites": [["Mg", "1a", 0, 0, 0], ["Mg", "2g", 0, 0, 0.2485], ["Hf", "1b", 0, 0, 0.5], ["Zr", "1c", 0.5, 0.5, 0], ["Zr", "1d", 0.5, 0.5, 0.5], ["Zr", "2h", 0.5, 0.5, 0.2462], ["Zr", "4i", 0, 0.5, 0.1247], ["Zr", "4i", 0, 0.5, 0.3757]], "relaxed_in": "r²SCAN", "starting_structure": "a calculated one from the Alexandria database"}, "ground_state": {"method": "r²SCAN", "program": "dft", "energy_above_hull_meV_per_atom": 57, "magnetic_order": "none"}, "notes_on_the_results": {"notes": ["At Hf, Zr1, Zr2, Zr3, Zr4 and Zr5, a coarser mesh of k-points may change the gradient by up to a quarter, or by 0.04 × 10²¹ V/m² where it is small."]}, "run_times": {"this_property": ["r²SCAN single point with electric field gradients (16 atoms, 512 k-points): 17 s on 16 vCPUs (AMD EPYC).", "r²SCAN single point with electric field gradients (16 atoms, 256 k-points): 33 s on 4 vCPUs (AMD EPYC).", "Together these used 6.7 vCPU-minutes."]}}